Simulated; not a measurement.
{"formula": "TaVRuAl", "space_group": "F-43m", "property": "Mössbauer parameters", "of": {"nucleus": "99Ru"}, "method": {"name": "r²SCAN", "program": "dft", "known_error": "In our tests its isomer shifts missed 11 measured ones by 0.06 mm/s on average, of a range of 1.9."}, "notes": ["The parameters are for atoms at rest. Velocities are for the γ ray of 89.4 keV.", "The hyperfine field rests on the calculated magnetic order, leaves out its orbital and dipolar parts, which can be as large, and isn't given as a value. In our tests on two oxides, with parallel spins, it was 0.9 and 2.9 times the measured one.", "The isomer shift is against Ru metal, from the density at the nucleus by a straight line that is fitted to the measured shifts of 11 sites. Four of those are complex ions, which we calculated in salts of our own choice.", "The values leave out spin–orbit coupling.", "The remaining notes are on the crystal's structure and ground state.", "r²SCAN can give a metal moments that are too large, or that the real one lacks, and can choose the wrong order."], "values": {"sites": {"Ru": {"isomer_shift_mm_per_s": -0.14, "quadrupole_coupling_mm_per_s": 0, "contact_hyperfine_field_T": null}}}, "structure": {"cell": {"a": 6.216}, "sites": [["Ta", "4a", 0, 0, 0], ["V", "4c", 0.25, 0.25, 0.25], ["Ru", "4d", 0.75, 0.75, 0.75], ["Al", "4b", 0.5, 0.5, 0.5]], "relaxed_in": "r²SCAN", "starting_structure": "a calculated one from the Alexandria database"}, "ground_state": {"method": "r²SCAN", "program": "dft", "energy_above_hull_meV_per_atom": 16, "magnetic_order": "ferromagnetic"}, "notes_on_the_results": {"notes": ["At Ru the calculation gives a contact hyperfine field of −25.8 T, counted as positive along the crystal's net spin moment.", "By Löwdin's projections, Ru's d orbitals hold 7.40 electrons. These counts move charge from anions to cations, so they compare only between sites with like neighbours, and to about 0.03 electron."]}, "run_times": {"this_property": ["r²SCAN single point with electric field gradients (4 atoms, 26×26×26 k-mesh, spin-polarised): 53 s on 16 vCPUs (Intel Xeon).", "r²SCAN single point with electric field gradients (4 atoms, 19×19×19 k-mesh, spin-polarised): 33 s on 4 vCPUs (AMD EPYC).", "r²SCAN single point (4 atoms, 15×15×15 k-mesh, spin-polarised): 70 s on 4 vCPUs (Intel Xeon).", "Together these used 21 vCPU-minutes."]}}